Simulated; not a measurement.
{"film": "amorphous SiO₂ of low density", "guest": "Mn", "charge": "+1", "method": "Plane-wave PAW DFT in our DFT code, at Γ, in fixed periodic cells with one added atom of the guest. Many starts were proposed by a learned potential, and r²SCAN found every structure here, with a cutoff of 330 eV, coarse grids and a held total spin. Energies are single points at those structures, with a free spin and the program's search for lower electronic states, in r²SCAN, r²SCAN+rVV10 and PBEsol at 570 eV, and in HSE06 and DD-PBE0 at 510 eV. (The cutoffs are smooth, and the program's warnings quote their upper ends, 10% higher.) Another method may prefer another site, spin or path than r²SCAN's. DD-PBE0 is PBE0 with 1/ε∞ of exact exchange, here 0.51. A full shell with a wide gap was tested for a magnetic state only in r²SCAN. There is no spin–orbit coupling, and no thermal or zero-point term. A cell's highest filled and lowest empty Kohn–Sham levels are given where they lie at the guest, shifted for its images, which can put them outside the gap.", "cells": "The film is modelled by 5 periodic cells, with no surface, which were chosen from 12 for a low energy and a wide gap. Each was built from chosen groups, with no dangling bond, by Wooten, Winer and Weaire's bond switching on our own rough springs, at a chosen 1.8 g/cm³, so its chemistry is assumed, and a deposited film has more defects. The learned potential PET-MAD-S 1.6 then relaxed each, with or without a brief anneal, and kept whichever of 60 or more local disturbances lowered it, and r²SCAN+rVV10 relaxed it to zero stress. This record uses 2 of them.", "check_against_measurements": "This film and charge haven't been checked. In the method's main check, which it missed, singly charged ions' barriers in SiO₂ and As₂Se₃ were about a quarter too low. Six looser comparisons were from 56% too low to 31% too high, and four disputed or doubtful measurements were missed by factors of 2 to 9.", "known_errors": "Cells' barriers scatter by a median 21% of their mean. A missed chain leaves a barrier too high, and a missed site too low. Searched twice as hard from another seed, 11 barriers under 2.8 eV moved by a mean of 7% (37% at worst). Higher ones are usually too high: 11 moved by a mean of 12% (39% at worst), mostly downwards. The RPA, at r²SCAN's structures, differed from 113 full shells' barriers by a mean of 4%, and VASP's r²SCAN from 14 barriers by 1%. In cells four times as large, 9 barriers at charge +1 moved by a mean of 1.4%, and 3 other saddles weren't found again. Real films have rarer and deeper traps, and other defects, than a few small cells do.", "film_alone": {"atoms_in_a_cell": {"Si": 36, "O": 72}, "density_g_per_cm3": 1.97, "r²SCAN_permittivity_at_Γ_as_a_median_of_three_cells": {"static": 3.31, "optical": 1.98}, "gap_at_Γ_eV": {"r²SCAN": 6.48, "r²SCAN+rVV10": 6.36, "PBEsol": 5.73, "HSE06": 7.53, "DD-PBE0": 10.99}}, "definitions": "A cell's barrier is the highest top on the lowest chain of hops found that takes the guest from its lowest site to a site at least 10 Å away, and counts from the lowest site. The search, in r²SCAN, pulled the guest from the low sites in many directions, ran elastic bands between some of them, converged the saddles that mattered, and relaxed to both sides of each. The other methods were run only at the first site and r²SCAN's one or two highest tops, so they can miss their own highest. It's that atom's own barrier, with no field and no other defect. The charge is the whole cell's, and the barrier has no correction for its images. The film's strain energy is that of its atoms as they stand, with the guest taken away, over the untouched film. Its lasting change compares the last site with the first, each emptied and relaxed. Two of the film's atoms count as bonded up to 0.33 Å over their covalent radii's sum, unless both are Si, Ge, B or P and they share two or more N, O or C neighbours. A bond is listed as broken or made only if their distance also changes by over 0.5 Å, and a metal's contacts with metals, Si or Ge aren't listed.", "this_charge's_mean_energy_over_the_stablest_at_mid-gap_eV": {"r²SCAN": 0.0, "HSE06": 0.17}, "mean_barrier_eV": {"r²SCAN": 0.41, "r²SCAN+rVV10": 0.42, "PBEsol": 0.41, "HSE06": 0.36, "DD-PBE0": 0.38}, "methods_spread_percent_of_r²SCAN's": 15, "methods_agree_on_the_cells'_order": false, "rates": {"about": "log₁₀ of the rate a second of such a move, from each method's mean barrier, with an assumed prefactor of 10¹³ a second, no field, and the film and the charge unchanged. An error of 0.2 eV is 1.5 powers of ten at 400 °C.", "100 °C": {"r²SCAN": 7.5, "r²SCAN+rVV10": 7.3, "PBEsol": 7.5, "HSE06": 8.1, "DD-PBE0": 7.9, "r²SCAN's_slowest_and_fastest_cells": [6.7, 8.4]}, "400 °C": {"r²SCAN": 9.9, "r²SCAN+rVV10": 9.9, "PBEsol": 9.9, "HSE06": 10.3, "DD-PBE0": 10.2, "r²SCAN's_slowest_and_fastest_cells": [9.5, 10.4]}}, "by_cell": {"cell 1": {"search": "120 pulls and 8 bands met 44 sites and 19 converged saddles, in 4,301 force calls, of which the last 3,629 gained little or nothing.", "barrier_eV": {"r²SCAN": 0.47, "r²SCAN+rVV10": 0.54, "PBEsol": 0.51, "HSE06": 0.31, "DD-PBE0": 0.32}, "r²SCAN": {"lowest_site": {"film's_bonds_changed": "none", "neighbours_Å": "O 2.33, O 2.36, O 2.45", "guest's_Bader_charge_e": 0.93, "cell's_moment_μB": 6.0, "guest's_Hirshfeld_moment_μB": 5.58, "highest_filled_level": {"over_the_film's_valence_edge_eV": 2.17, "share_on_the_guest": 0.7}, "lowest_empty_level": {"over_the_film's_valence_edge_eV": 4.02, "share_on_the_guest": 0.93}, "film's_strain_energy_eV": 0.52, "atoms_within_3.6_Å_of_the_guest_xyz": "O 1.34 -1.49 -1.20; O 1.63 1.70 -0.18; O 1.30 0.42 2.04; O 0.85 -2.71 1.04; Si 2.08 1.73 1.41; Si 1.68 -2.88 -0.35; O 1.14 0.28 -3.16; Si 1.23 -1.31 -2.86; O -1.20 2.70 1.86"}, "highest_top": {"distance_from_the_lowest_site_Å": 5.7, "film's_bonds_changed_since_then": "none", "neighbours_Å": "O 2.16", "guest's_Bader_charge_e": 0.93, "cell's_moment_μB": 6.0, "guest's_Hirshfeld_moment_μB": 5.77, "highest_filled_level": {"over_the_film's_valence_edge_eV": 0.79, "share_on_the_guest": 0.82}, "lowest_empty_level": {"over_the_film's_valence_edge_eV": 3.06, "share_on_the_guest": 0.98}, "film's_strain_energy_eV": 0.42, "atoms_within_3.6_Å_of_the_guest_xyz": "O 1.34 1.36 -1.01; O -0.91 2.22 -2.14; Si 2.90 0.76 -1.29; Si 0.64 2.62 -1.87; O 3.34 0.18 0.13; O 2.61 -0.42 -2.32; O 2.56 -1.43 2.06"}, "hops": [{"top_eV": 0.47, "neighbours_at_the_top_Å": "O 2.16", "next_site_eV": 0.07, "neighbours_there_Å": "O 2.26, O 2.33, O 2.60", "guest_moves_Å": 8.0, "film's_largest_move_Å": 0.2, "lesser_sites_passed": 1}, {"top_eV": 0.23, "neighbours_at_the_top_Å": "O 2.14", "next_site_eV": 0.01, "neighbours_there_Å": "O 2.31, O 2.45, O 2.54", "guest_moves_Å": 2.7, "film's_largest_move_Å": 0.3}, {"top_eV": 0.2, "neighbours_at_the_top_Å": "O 2.22, O 2.50", "next_site_eV": 0.19, "neighbours_there_Å": "O 2.23, O 2.54, O 2.59", "guest_moves_Å": 2.4, "film's_largest_move_Å": 0.2}], "film's_bonds_changed_at_the_end": "none", "lasting_change_in_the_film_eV": 0.0}}, "cell 2": {"search": "156 pulls and 6 bands met 43 sites and 21 converged saddles, in 4,542 force calls, of which the last 3,761 gained little or nothing.", "barrier_eV": {"r²SCAN": 0.34, "r²SCAN+rVV10": 0.3, "PBEsol": 0.32, "HSE06": 0.41, "DD-PBE0": 0.44}, "r²SCAN": {"lowest_site": {"film's_bonds_changed": "none", "neighbours_Å": "O 2.31, O 2.54, O 2.62", "guest's_Bader_charge_e": 0.95, "cell's_moment_μB": 6.0, "guest's_Hirshfeld_moment_μB": 5.63, "highest_filled_level": {"over_the_film's_valence_edge_eV": 1.83, "share_on_the_guest": 0.7}, "lowest_empty_level": {"over_the_film's_valence_edge_eV": 3.75, "share_on_the_guest": 0.94}, "film's_strain_energy_eV": 0.46, "atoms_within_3.6_Å_of_the_guest_xyz": "O -0.95 2.05 -0.47; O 2.35 0.90 -0.33; O -2.36 0.56 0.98; O 2.01 0.46 2.12; Si -2.44 2.03 0.24; Si 3.14 0.29 0.97; O 1.20 2.72 -1.77; Si -0.27 3.24 -1.42"}, "highest_top": {"distance_from_the_lowest_site_Å": 9.6, "film's_bonds_changed_since_then": "none", "neighbours_Å": "O 2.25, O 2.37, O 2.59", "guest's_Bader_charge_e": 0.98, "cell's_moment_μB": 6.0, "guest's_Hirshfeld_moment_μB": 5.48, "highest_filled_level": {"over_the_film's_valence_edge_eV": 2.67, "share_on_the_guest": 0.6}, "lowest_empty_level": {"over_the_film's_valence_edge_eV": 4.01, "share_on_the_guest": 0.93}, "film's_strain_energy_eV": 0.52, "atoms_within_3.6_Å_of_the_guest_xyz": "O -1.10 1.18 1.57; O -2.17 -0.71 -0.63; O 2.04 -1.05 -1.22; O -0.34 -1.57 -2.18; O 0.82 2.87 0.85; Si -1.93 -1.28 -2.17; Si -0.38 2.63 1.88; Si 1.25 -1.86 -2.41; Si -1.94 0.24 2.66; O -1.05 -1.07 3.00"}, "hops": [{"top_eV": 0.28, "neighbours_at_the_top_Å": "O 2.19", "next_site_eV": 0.05, "neighbours_there_Å": "O 2.37, O 2.39, O 2.45", "guest_moves_Å": 3.5, "film's_largest_move_Å": 0.3}, {"top_eV": 0.26, "neighbours_at_the_top_Å": "O 2.21", "next_site_eV": 0.04, "neighbours_there_Å": "O 2.32, O 2.39", "guest_moves_Å": 4.4, "film's_largest_move_Å": 0.2, "lesser_sites_passed": 3}, {"top_eV": 0.18, "neighbours_at_the_top_Å": "O 2.25", "next_site_eV": 0.06, "neighbours_there_Å": "O 2.29, O 2.45, O 2.48", "guest_moves_Å": 3.3, "film's_largest_move_Å": 0.2}, {"top_eV": 0.23, "neighbours_at_the_top_Å": "O 2.21", "next_site_eV": 0.13, "neighbours_there_Å": "O 2.27, O 2.44", "guest_moves_Å": 3.3, "film's_largest_move_Å": 0.6, "lesser_sites_passed": 2}, {"top_eV": 0.34, "neighbours_at_the_top_Å": "O 2.25, O 2.37, O 2.59", "next_site_eV": 0.12, "neighbours_there_Å": "O 2.31, O 2.45, O 2.63", "guest_moves_Å": 2.2, "film's_largest_move_Å": 0.6}], "film's_bonds_changed_at_the_end": "none", "lasting_change_in_the_film_eV": 0.0}}}, "run_times": ["further relaxations at one charge, in r²SCAN at the searches' cutoff, in our DFT code, 2 runs (109 atoms): 125 to 134 s each on one H100.", "a stretch of the search for hops, in r²SCAN at the searches' cutoff, in our DFT code, 2 runs (109 atoms): 860 to 902 s each on one H100.", "single points in r²SCAN, with the search for lower states, in our DFT code, 5 runs (108 to 109 atoms): 125 to 592 s each on 8 vCPUs (AMD EPYC 9755).", "single points in r²SCAN, then r²SCAN+rVV10, then PBEsol, with the search for lower states, in our DFT code, 5 runs (109 atoms): 216 to 433 s each on 8 vCPUs (AMD EPYC 9755).", "single points in HSE06, then DD-PBE0, with the search for lower states, in our DFT code, 5 runs (109 atoms): 31 to 52 s each on one H100.", "relaxations of the film with the guest taken out, in r²SCAN at the searches' cutoff, in our DFT code, 2 runs (108 atoms): 111 to 176 s each on 4 vCPUs (AMD EPYC 9755)."]}